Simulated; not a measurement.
{"step": "SiF3I* → SiF2I* + F*", "face": "C54-TiSi₂(111)", "about": "Part of a network of reactions for the thermal atomic layer deposition of TiSi2 on itself. The slab was cut from the crystal at rev-vdW-DF2's lattice (a = 4.805, b = 8.267, c = 8.541 Å), and is 6.9 Å thick, with its lowest 42% of atoms held and Si outermost. In rev-vdW-DF2 it had the lowest surface energy of 26 endings of 9 low-index faces that aren't polar, each in its smallest cell, at chemical potentials midway between those of the film's equilibria with its two neighbouring solids. In rev-vdW-DF2's tests of this slab with Cl, CO and an adatom, a finer k-mesh than the energies' moved an energy of adsorption by up to 0.01 eV (1.1%), a wider cell (where the site was the same) by 0.006 eV (0.5%), and more held layers by 0.04 eV (3.5%), where the percentages are of those energies' mean size. The film is taken to be this form of the crystal, though it may grow in another, or be amorphous.", "method": "Plane-wave PAW DFT in our DFT code. rev-vdW-DF2 made the structures and vibrations, from starts that learned potentials proposed, and r²SCAN+rVV10, optB88-vdW and RPBE are single points on those structures. optB88-vdW is close kin to rev-vdW-DF2, so their agreement shows little, and RPBE has no dispersion, so it binds large fragments too weakly. A star marks what is adsorbed. Each fragment is alone in its cell on a clean face, where a film that grows is crowded and rough. Energies are electronic, with no zero-point energy unless they say so. The slab is Ti24Si48, with its lowest 30 atoms held, in a cell of 1.36 nm² by 25 Å, with a dipole correction. Its k-mesh is 2×2 shifted for structures and 3×3 for energies, which are extrapolated from a Gaussian smearing of 0.2 eV. Each energy had a search for lower electronic states. rev-vdW-DF2's also tested for a magnet, and the other methods have spin only where it found one. Wavenumbers are with the slab held still, so by the reduced mass the stretch of a bond to one of its atoms is too low, by up to about half where that atom is much the lighter. Reactants and products are each at their lowest found, and apart, from runs that aren't among those timed here. For a metal complex that any cycle doses, a whole silane, H2, O2, O3 and N2O, that is only among the forms in which it lands from the gas. Free molecules and solids were relaxed in rev-vdW-DF2 too, in cells and meshes of their own, and each method has one cutoff for them and the slab. Atoms count as bonded within 1.22 times the sum of their covalent radii plus 0.1 Å, and hollows of different stacking aren't told apart.", "search": "The learned potential PET-MAD began 36 scans and 80 guesses with the bonds half made, and refined the lowest. Another learned potential climbed from 32 copies of the lowest tops. DFT tried 3 of the lowest paths, and a lower one may exist. Moves between sites and conformers are taken to be faster than the step. One calculator jumped between all these structures, which is the likely cause of any warning on its trajectory's energy.", "known_errors": ["Against 15 barriers of small molecules on Ru, Rh, Ir and NiAl, derived from measurements (three are those of functionals that match molecular beams, one of them RPBE), the mean absolute error was 0.41 eV (46% of the mean size) in rev-vdW-DF2, 0.50 (55%) in r²SCAN+rVV10, 0.35 (39%) in optB88-vdW and 0.16 (18%) in RPBE. On average rev-vdW-DF2 put the 7 from the gas 0.56 eV (77%) too low, the 5 splittings on the surface 0.29 eV (31%) too low and the 3 recombinations 0.28 eV (22%) too high. In rev-vdW-DF2, 29 differences between them of over 0.2 eV (0.87 on average) were 58% off, and 86% had the right sign. So rev-vdW-DF2 missed our pass mark (0.2 eV and 25%, with differences under 50% off and 85% right in sign). RPBE met it. Trends between faces are barely tested. No measured case had a halogen, a precursor or a large ligand, or was on Mo or a silicide.", "A random 162 steps were searched again on PET-MAD alone, about three times as hard and from another seed. In rev-vdW-DF2 its top was over 0.1 eV lower (about 14% of a typical barrier) in 24, and that much higher in 11. Only 10 of the lower ones were converged saddles that lead to the products, and those were at most 0.5 eV lower.", "As a test of the program alone, VASP made r²SCAN+rVV10 single points on the same structures for 1099 steps of smaller fragments without spin. Its barriers differed from our DFT code's by a mean 0.004 eV (0.6% of their mean size), and by at most 0.03."], "outcome": "On the lowest proposed path DFT couldn't converge this step's saddle, so the barrier is only an estimate, which may be too high or too low. The top is no stationary point: DFT relaxed it with its reacting coordinates held where PET-MAD's path was highest, and with springs on any other bond within the adsorbate that was about to part. Its distances from the slab were held too, as a first relaxation slid away from that point or was otherwise unsound. ", "reaction_energy_eV": {"rev-vdW-DF2": -0.38, "r²SCAN+rVV10": -0.23, "optB88-vdW": -0.32, "RPBE": -0.18, "range": "0.20 eV, 72% of their mean size (0.15 eV without RPBE)", "signs": "agree"}, "in_rev-vdW-DF2": {"apart": {"SiF3I*": "no bond to the slab", "F*": "F to 1 Si", "SiF2I*": "Si to 1 Si and 1 Ti; I to 1 Si"}, "at_the_top": {"bonds_to_the_slab_Å": "none, and the nearest contact is 2.56 Å", "own_bonds_Å": {"F1–Si2": 1.58, "Si2–F3": 1.76, "Si2–F4": 1.58, "Si2–I5": 2.4}, "bader_charge_e": -0.12, "bader_charges_e": {"F1": -0.87, "Si2": 2.9, "F3": -0.85, "F4": -0.84, "I5": -0.47}, "work_function_eV": {"clean": 4.68, "with_it": 4.64}, "largest_move_of_a_slab_atom_Å": 0.07, "wavenumbers_cm-1": "8 17 19 38 60 108 142 185 220 251 329 428 520 863 935", "structure_Å": "F1 0.00 0.00 1.91; Si2 -0.90 0.95 2.80; F3 -2.61 0.82 2.41; F4 -0.87 0.28 4.23; I5 -0.13 3.22 2.99"}}, "notes": ["SiF3I* is taken as it lands from the gas, with no full bond from its Si to the slab. A form with one may be much lower, and may be the one in which it lands on another face.", "In RPBE the reactant lies above the free molecule at this structure, so that method's rates here mean little."], "run_times": ["a search for a fragment's poses with the learned potential PET-MAD (77 atoms): 398 s on 16 vCPUs (AMD EPYC).", "a search for a step's saddles with the learned potential PET-MAD (77 atoms): 2,251 s on 16 vCPUs (Intel Xeon).", "rev-vdW-DF2 search for a saddle and its ends in our DFT code, with the learned potential PET-MAD choosing the steps, 2 runs (77 atoms): 832 to 12,298 s each on 16 vCPUs (Intel Xeon).", "rev-vdW-DF2 relaxation of a slab in our DFT code (72 atoms): 25 s on 16 vCPUs (AMD EPYC).", "rev-vdW-DF2 single point on a slab in our DFT code, with a search for lower electronic states, 3 runs (72 to 77 atoms): 14 to 298 s each on 16 vCPUs (AMD EPYC).", "r²SCAN+rVV10 single point on a slab in our DFT code, with a search for lower electronic states, 2 runs (72 to 77 atoms): 85 to 147 s each on 16 vCPUs (AMD EPYC).", "optB88-vdW single point on a slab in our DFT code, with a search for lower electronic states, 2 runs (72 to 77 atoms): 27 to 50 s each on 16 vCPUs (AMD EPYC).", "RPBE single point on a slab in our DFT code, with a search for lower electronic states, 2 runs (72 to 77 atoms): 19 to 32 s each on 16 vCPUs (AMD EPYC).", "searches for saddles and their ends with a learned potential, and not DFT (77 atoms): 22 s on one shared H100.", "rev-vdW-DF2 relaxation of a held top in our DFT code, with the learned potential PET-MAD choosing the steps (77 atoms): 52 s on 16 vCPUs (AMD EPYC).", "rev-vdW-DF2 force constants of an adsorbate by finite differences in our DFT code (77 atoms): 421 s on 16 vCPUs (Intel Xeon)."]}